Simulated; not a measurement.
{"material": "amorphous SiO₂/largely crystalline HfO₂ with an oxide layer of 75% Ho and 25% Ti", "family": "dipole layers between amorphous silica and largely crystalline hafnia", "design": {"dopant": "Ti", "codopant": "Ho", "share": 75}, "added_cations_1e14_per_cm2": {"Ho": 5.44, "Ti": 1.81}, "method": "Learned potentials made this structure. NEP89 quenched the two films, and PET-MAD relaxed them, and then, with every mass set to 25 u, melted the middle of the stack at 5000 K, held it at 3200 K for 4.5 ps, cooled it to 1400 K in 9 ps and then to 100 K, and relaxed it. r²SCAN in our DFT code at 500 eV (PAW, Γ point, dipole correction) then relaxed it for up to 12 steps, towards 0.12 eV/Å. Atoms tagged 0 stayed where the potentials put them, and those tagged 2 moved as one body. The undoped stacks' and crystalline oxides' values were calculated beforehand in our DFT code, with the same PAW files. A threshold shift is the vacuum step of a blank, which is the same stack with a layer of HfO₂, less this stack's. The learned potential is poor for open 4f shells, so it melted Y in place of Ho, and only the DFT relaxation tells the two apart. There Ho is trivalent, with its 4f electrons held in the core, so their levels are left out of the gap.", "check_against_measurements": "This method missed its check: for six elements, differences between mean shifts were 0.32 V off, where 0.25 was allowed and predicting no change gives 0.44. That supports a large change's direction, and not its size. The other quantities are unchecked. No measured shift was compared for Ho. Measured with Ti alone, in other stacks: about +0.25 V for 1 nm of its oxide (Maeng et al., Applied Physics Letters 96, 082905, 2010).", "limits": "There is no silicon channel, gate metal or fixed charge, and the layer was put at the interface by hand. The potentials have no explicit long-range electrostatics. PET-MAD's energies favour large dipoles more than r²SCAN's do, so it probably exaggerates differences between layers. The slab's free faces can set its gap. The melt's height is fixed by an assumed volume for each oxide, which the added thickness mostly repeats.", "note": "This is one small glass. Its step scatters from glass to glass by 0.6 to 1.2 V, depending on the layer, so only the mean of many is a prediction. A state's shares are as our DFT code divides it among the atoms, and another division would give other shares.", "caution": "Some of these results are doubtful; see the notes after them.", "zero_of_the_shifts": "The blank only adds HfO₂ to HfO₂, which should shift nothing, yet its vacuum step lies 0.26 ± 0.05 V from that of the stack with no layer, for an unknown cause. So the zero of these shifts is unsure by about that much, and those from the blank were mostly more negative than the measured ones. This layer's mean shift is negative from the blank and positive from the stack with no layer, so the calculation doesn't show which way it moves a threshold.", "threshold_shift_of_all_cells_V": {"mean": -0.199, "standard_error": 0.074, "cells": 127, "mean_from_the_stack_with_no_layer": 0.061}, "r2SCAN": {"vacuum_step_hafnia_less_silica_eV": -1.879, "slab_gap_eV": 3.084, "highest_filled_state_shares": {"O": 0.94, "Si": 0.02, "Hf": 0.01, "Ho": 0.02, "Ti": 0.01}, "lowest_empty_state_shares": {"O": 0.21, "Si": 0.0, "Hf": 0.04, "Ho": 0.02, "Ti": 0.73}, "threshold_shift_V": 0.825, "largest_force_left_eV_per_angstrom": 0.32, "dopants": {"Ho": {"effective_coordination_number": 5.5, "oxygen_bond_angstrom": 2.24, "share_of_its_oxygens_on_Si": 0.19, "share_of_its_oxygens_on_Hf": 0.73}, "Ti": {"effective_coordination_number": 4.52, "oxygen_bond_angstrom": 1.889, "share_of_its_oxygens_on_Si": 0.33, "share_of_its_oxygens_on_Hf": 0.56}}, "Si_O_Si_bridges": 44, "oxygens_on_one_Si": 8, "O_O_bonds": 0}, "structure_from_the_learned_potentials": {"cell_angstrom": [10.5, 10.5, 29.0], "elements": "O Si O O O Si Si Si Si O O Si O O Si O O Si O O O Si O O O O O Si Si Si O O O O O Si O Si O Si O O O Si Si O O O Si Si O O Si O Si O O O O O O Si O O Si O O O O O O Si Hf O O Hf O Hf O Hf O O Hf O Hf O O O O O Hf Hf Hf O O Hf O O O Hf O Hf O Hf O O O O Hf Hf Hf Hf O Hf O O O Hf O O O O O Hf O Hf O O O O Hf O O O O Hf O O O O O Hf O O O Ho O Ti Ho Ho O Ho Ho Ti O O Ho O O O O O O O O", "tags": "000101101000011110101101111000110100010111000001100111101000011001010111222211211122221111112221221122221111221112222112212122111112211121222211111111111111111111111", "positions_angstrom": [[9.705, 2.914, 5.24], [5.353, 4.503, 6.651], [2.316, 9.972, 5.765], [6.396, 3.622, 10.554], [0.91, 6.389, 7.58], [8.975, 6.117, 11.969], [2.931, 9.34, 11.513], [0.956, 6.766, 5.981], [1.288, 7.131, 11.598], [6.154, 0.969, 7.846], [7.594, 1.298, 5.678], [10.492, 2.656, 8.39], [0.578, 3.699, 7.295], [7.618, 8.796, 9.964], [5.879, 2.113, 10.916], [1.335, 7.213, 9.954], [2.454, 10.154, 10.152], [9.18, 1.547, 6.016], [5.338, 9.814, 9.76], [6.654, 5.392, 6.271], [1.093, 3.7, 11.594], [2.412, 0.761, 13.78], [1.204, 1.643, 8.768], [0.996, 0.677, 13.02], [9.166, 10.123, 12.817], [5.504, 2.061, 12.483], [9.606, 2.001, 11.898], [7.882, 5.614, 7.277], [3.874, 9.891, 6.301], [2.011, 6.292, 8.766], [10.41, 6.74, 12.359], [6.336, 6.272, 9.962], [5.508, 2.968, 6.134], [2.362, 5.957, 11.95], [10.183, 0.298, 5.667], [0.75, 9.684, 6.23], [4.953, 0.424, 5.598], [7.679, 7.257, 9.537], [9.308, 1.839, 7.615], [2.406, 4.529, 11.132], [7.774, 6.555, 12.968], [3.713, 3.752, 11.558], [0.666, 5.363, 5.158], [6.073, 1.426, 6.28], [3.725, 6.947, 6.464], [9.153, 5.271, 6.432], [5.13, 4.514, 8.272], [2.3, 4.876, 9.52], [10.041, 3.408, 11.284], [10.303, 4.247, 5.973], [4.221, 5.457, 6.006], [9.886, 3.389, 9.673], [1.123, 0.064, 9.269], [7.024, 0.935, 10.748], [6.322, 4.689, 9.368], [3.804, 10.355, 7.865], [10.48, 10.489, 10.458], [2.442, 7.147, 5.528], [4.506, 8.368, 6.226], [0.769, 9.697, 7.863], [0.193, 8.203, 5.764], [6.628, 9.841, 10.735], [3.979, 8.18, 11.298], [7.91, 7.113, 7.927], [4.909, 0.551, 8.815], [1.6, 8.616, 12.14], [7.689, 4.542, 8.498], [4.679, 1.793, 9.828], [3.37, 6.848, 8.06], [3.429, 10.354, 12.782], [8.825, 6.565, 10.41], [10.217, 0.507, 11.996], [0.921, 6.559, 23.403], [0.913, 2.556, 21.835], [0.921, 5.082, 22.02], [4.419, 1.305, 23.416], [9.582, 6.115, 16.605], [2.576, 5.187, 18.646], [2.671, 5.408, 23.836], [9.455, 5.065, 18.365], [2.853, 3.647, 20.068], [4.143, 8.872, 17.988], [6.168, 3.968, 22.309], [6.171, 0.156, 23.842], [0.917, 1.302, 23.415], [7.917, 10.335, 22.021], [5.332, 3.145, 14.998], [2.902, 1.252, 18.638], [8.177, 8.94, 18.096], [9.443, 3.689, 20.097], [6.239, 2.012, 16.23], [4.559, 2.321, 19.656], [7.919, 6.558, 23.406], [4.416, 7.805, 21.828], [0.919, 10.337, 22.014], [5.97, 4.967, 18.002], [2.668, 2.598, 23.79], [7.914, 2.558, 21.83], [1.097, 9.239, 17.724], [8.789, 10.145, 14.757], [6.172, 7.848, 23.783], [7.918, 1.306, 23.414], [4.42, 10.333, 22.027], [2.669, 3.966, 22.314], [7.876, 3.7, 17.915], [2.978, 2.268, 13.866], [2.621, 9.119, 20.204], [7.559, 6.084, 18.806], [6.169, 9.22, 22.311], [9.668, 9.222, 22.3], [2.88, 10.287, 17.262], [1.0, 7.939, 19.654], [9.867, 6.539, 19.709], [4.42, 6.552, 23.411], [2.663, 7.851, 23.781], [9.661, 2.602, 23.792], [7.915, 7.808, 21.821], [0.62, 7.558, 16.305], [6.252, 5.974, 16.327], [9.67, 5.413, 23.834], [4.418, 5.082, 22.02], [5.297, 2.955, 17.892], [9.669, 7.853, 23.771], [4.203, 7.788, 19.79], [4.416, 2.554, 21.83], [2.668, 9.219, 22.306], [5.05, 7.853, 14.216], [9.718, 8.356, 15.122], [7.634, 1.032, 17.779], [6.169, 8.597, 20.042], [8.161, 7.717, 19.753], [9.67, 0.158, 23.831], [6.169, 5.406, 23.834], [9.762, 9.044, 20.16], [2.535, 6.584, 20.133], [7.808, 2.416, 19.544], [2.664, 0.156, 23.834], [9.82, 0.408, 16.354], [7.918, 5.085, 22.018], [0.921, 7.807, 21.817], [6.166, 2.599, 23.785], [9.667, 3.97, 22.315], [6.175, 3.659, 20.153], [7.25, 1.022, 14.829], [7.213, 9.024, 15.281], [7.885, 6.971, 15.211], [2.137, 7.084, 15.32], [4.413, 3.322, 13.324], [4.135, 6.202, 15.32], [5.404, 6.967, 12.283], [4.669, 5.184, 13.491], [6.164, 9.893, 18.165], [5.522, 9.939, 14.101], [9.256, 0.002, 17.969], [3.81, 5.009, 17.156], [9.076, 4.501, 11.966], [0.94, 2.411, 19.6], [6.344, 9.256, 12.206], [4.788, 6.014, 19.212], [2.486, 0.099, 15.292], [6.028, 0.995, 19.77], [4.994, 0.453, 16.509], [1.336, 6.703, 18.021], [0.83, 4.106, 18.254], [9.636, 1.196, 19.3]]}, "structure_after_r2SCAN": {"cell_angstrom": [10.5, 10.5, 29.0], "elements": "O Si O O O Si Si Si Si O O Si O O Si O O Si O O O Si O O O O O Si Si Si O O O O O Si O Si O Si O O O Si Si O O O Si Si O O Si O Si O O O O O O Si O O Si O O O O O O Si Hf O O Hf O Hf O Hf O O Hf O Hf O O O O O Hf Hf Hf O O Hf O O O Hf O Hf O Hf O O O O Hf Hf Hf Hf O Hf O O O Hf O O O O O Hf O Hf O O O O Hf O O O O Hf O O O O O Hf O O O Ho O Ti Ho Ho O Ho Ho Ti O O Ho O O O O O O O O", "tags": "000101101000011110101101111000110100010111000001100111101000011001010111222211211122221111112221221122221111221112222112212122111112211121222211111111111111111111111", "positions_angstrom": [[9.705, 2.914, 5.24], [5.353, 4.503, 6.651], [2.316, 9.972, 5.765], [6.381, 3.633, 10.552], [0.91, 6.389, 7.58], [8.959, 6.112, 11.906], [2.912, 9.306, 11.41], [0.956, 6.766, 5.981], [1.269, 7.119, 11.593], [6.154, 0.969, 7.846], [7.594, 1.298, 5.678], [10.492, 2.656, 8.39], [0.578, 3.699, 7.295], [7.687, 8.821, 9.889], [5.892, 2.11, 10.892], [1.318, 7.197, 9.953], [2.432, 10.147, 10.091], [9.18, 1.547, 6.016], [5.37, 9.804, 9.724], [6.654, 5.392, 6.271], [1.068, 3.679, 11.584], [2.414, 0.775, 13.592], [1.204, 1.643, 8.768], [1.049, 0.8, 12.767], [9.229, 10.087, 12.713], [5.508, 2.038, 12.455], [9.531, 2.0, 11.825], [7.882, 5.614, 7.277], [3.874, 9.891, 6.301], [2.011, 6.292, 8.766], [10.38, 6.735, 12.345], [6.358, 6.287, 9.942], [5.508, 2.968, 6.134], [2.324, 5.93, 11.957], [10.183, 0.298, 5.667], [0.75, 9.684, 6.23], [4.953, 0.424, 5.598], [7.709, 7.27, 9.516], [9.308, 1.839, 7.615], [2.387, 4.506, 11.129], [7.674, 6.548, 12.789], [3.688, 3.717, 11.56], [0.666, 5.363, 5.158], [6.073, 1.426, 6.28], [3.725, 6.947, 6.464], [9.153, 5.271, 6.432], [5.13, 4.514, 8.272], [2.304, 4.875, 9.522], [10.018, 3.408, 11.257], [10.303, 4.247, 5.973], [4.221, 5.457, 6.006], [9.882, 3.424, 9.648], [1.106, 0.065, 9.23], [7.048, 0.948, 10.7], [6.326, 4.695, 9.358], [3.804, 10.355, 7.865], [10.429, 10.484, 10.365], [2.442, 7.147, 5.528], [4.506, 8.368, 6.226], [0.769, 9.697, 7.863], [0.193, 8.203, 5.764], [6.684, 9.846, 10.66], [3.943, 8.143, 11.157], [7.91, 7.113, 7.927], [4.909, 0.551, 8.815], [1.601, 8.61, 12.104], [7.689, 4.542, 8.498], [4.673, 1.78, 9.836], [3.37, 6.848, 8.06], [3.443, 10.364, 12.618], [8.865, 6.554, 10.348], [10.205, 0.532, 11.884], [0.688, 6.131, 22.789], [0.68, 2.129, 21.221], [0.688, 4.654, 21.405], [4.186, 0.877, 22.801], [9.256, 5.744, 16.042], [2.33, 4.739, 18.036], [2.438, 4.98, 23.221], [9.22, 4.616, 17.758], [2.574, 3.231, 19.488], [3.92, 8.396, 17.314], [5.936, 3.54, 21.695], [5.938, -0.271, 23.228], [0.685, 0.874, 22.801], [7.684, 9.908, 21.407], [5.564, 3.274, 14.895], [2.585, 0.801, 18.193], [8.047, 8.365, 17.511], [9.197, 3.261, 19.462], [6.264, 1.856, 15.997], [4.303, 1.855, 19.089], [7.687, 6.13, 22.792], [4.183, 7.378, 21.214], [0.686, 9.909, 21.4], [5.653, 4.622, 17.374], [2.435, 2.171, 23.175], [7.682, 2.13, 21.215], [0.799, 8.781, 17.282], [8.676, 10.046, 14.595], [5.939, 7.42, 23.169], [7.686, 0.879, 22.799], [4.187, 9.905, 21.412], [2.436, 3.539, 21.699], [7.517, 3.139, 17.259], [3.093, 2.209, 13.865], [2.413, 8.666, 19.575], [7.339, 5.513, 18.281], [5.936, 8.792, 21.697], [9.436, 8.795, 21.685], [2.584, 9.844, 16.856], [0.765, 7.451, 19.07], [9.634, 6.073, 19.113], [4.187, 6.125, 22.796], [2.43, 7.423, 23.166], [9.429, 2.175, 23.177], [7.682, 7.38, 21.206], [0.322, 7.216, 15.81], [5.907, 6.113, 16.093], [9.438, 4.985, 23.219], [4.186, 4.654, 21.406], [4.837, 2.661, 17.386], [9.437, 7.426, 23.156], [4.01, 7.356, 19.164], [4.183, 2.126, 21.216], [2.435, 8.791, 21.691], [4.982, 7.9, 13.987], [9.417, 8.18, 14.814], [7.538, 0.49, 17.408], [5.952, 8.143, 19.374], [7.892, 7.201, 19.148], [9.438, -0.269, 23.217], [5.937, 4.979, 23.22], [9.514, 8.606, 19.538], [2.31, 6.143, 19.505], [7.562, 1.92, 19.046], [2.432, -0.272, 23.22], [9.782, 0.14, 16.185], [7.686, 4.658, 21.404], [0.689, 7.38, 21.203], [5.933, 2.171, 23.17], [9.435, 3.542, 21.7], [5.968, 3.181, 19.589], [7.192, 0.943, 14.499], [7.003, 9.015, 15.193], [7.578, 6.909, 14.978], [1.926, 7.162, 14.855], [4.482, 3.353, 13.305], [3.914, 6.354, 15.017], [5.397, 6.974, 12.117], [4.697, 5.228, 13.358], [6.03, 9.36, 17.341], [5.432, 9.995, 13.858], [9.16, -0.54, 17.731], [3.54, 4.798, 16.522], [9.058, 4.502, 11.943], [0.701, 2.0, 19.003], [6.402, 9.201, 12.095], [4.552, 5.528, 18.714], [2.283, -0.029, 15.011], [5.765, 0.554, 19.128], [4.922, 0.25, 16.048], [1.039, 6.211, 17.425], [0.586, 3.643, 17.629], [9.42, 0.709, 19.027]]}, "notes_on_the_results": {"known_limit": "Where our DFT code holds a lanthanide's 4f shell in the core, it uses pslibrary's PAW files with an added f projector. That projector was set by agreement with VASP, so a repeat in VASP isn't wholly independent. "}, "run_times": ["melt and quench of 2 cells with the learned potential PET-MAD, 64 runs (165 atoms): 2,099 to 6,058 s each on 4 vCPUs (AMD EPYC, Intel Xeon).", "r²SCAN relaxation in our DFT code, 128 runs (165 atoms): 140 to 911 s each on 16 vCPUs (AMD EPYC, Intel Xeon).", "HSE06 single point in our DFT code, 4 runs (165 atoms): 481 to 736 s each on 16 vCPUs (AMD EPYC)."]}